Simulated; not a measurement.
{"series": "F going under Mo(100)", "what_changes": "the coverage", "about": "These values are gathered from the members' own records, and the series may have further members that aren't given here. A pair of members is compared in the methods that have both. The methods disagree on it if two put it in opposite orders, each by more than any stated margin, and it's otherwise too close to tell if one is within that margin. Signs are counted likewise. A percentage is null where the mean size is within the margin. Agreement between methods doesn't show that they're right.", "quantities": [{"quantity": "the shallow state's energy over that on the face, in eV", "methods_and_checks": ["Plane-wave PAW DFT in VASP 6.6.1, with its usual datasets at 450 eV. rev-vdW-DF2 made the structures, from the proposals of the learned potential PET-MAD. RPBE, BEEF-vdW and r²SCAN+rVV10 are single points on those, with all lengths scaled to each one's own lattice. The face is an ideal one, in a small cell with no other defect, and energies are electronic unless they say otherwise. The shallow zone is the first 2 to 3 Å under the face, and the deep one the next as many. The values are for one atom going under, while any others stay on the face. Our check against measurements, mostly quoted ones, had only lone atoms in pure metals, with no halogen and only two on a lattice site. It added the interstitials' zero-point energies. For the deepest H's energy against the enthalpy of solution in the bulk, in 14 cases (H), rev-vdW-DF2 was off by a mean 0.11 eV (24% of their mean size), and by 21% in the changes between them, which met our mark. The first figure is 42% in RPBE, 52% in BEEF-vdW and 23% in r²SCAN+rVV10. For the face's state against the deepest, beside the enthalpy of segregation, in 15 cases (C, S, Si and H), rev-vdW-DF2 was off by a mean 0.29 eV (23% of their mean size), and by 56% in the changes between them, which missed our mark. The first figure is 25% in RPBE, 25% in BEEF-vdW and 30% in r²SCAN+rVV10. Those on a lattice site were off by 0.70 eV (50%) and 0.75 eV (79%), against measurements that we had marked beforehand as weak. For the barriers against measured ones, most of which are of diffusion in the bulk and were set beside the inner hop's, in 15 cases (C, H, N and O), rev-vdW-DF2 was off by a mean 0.24 eV (18% of their mean size), and by 34% in the changes between them, which missed our mark. The first figure is 17% in RPBE, 19% in BEEF-vdW and 19% in r²SCAN+rVV10."], "members": [{"member": "1.3 on each nm²", "rev-vdW-DF2": 5.26, "RPBE": 5.54, "BEEF-vdW": 5.44, "r²SCAN+rVV10": 5.47}, {"member": "5.0 on each nm²", "rev-vdW-DF2": 5.0, "RPBE": 5.09, "BEEF-vdW": 4.98, "r²SCAN+rVV10": 4.98}, {"member": "10.1 on each nm²", "note": "The top before the shallow state isn't on PET-MAD's lowest route, which gave none in DFT, so it may be too high. DFT found no saddle between the proposed route's minima. The top before the shallow state may be too high, as another route couldn't be settled in DFT. Its proposed saddle didn't converge.", "rev-vdW-DF2": 4.36, "RPBE": 4.31, "BEEF-vdW": 4.24, "r²SCAN+rVV10": 4.41}], "agreement": {"margin": 0.05, "all methods": {"on_each_member's_sign": {"agree": 3, "disagree": 0}, "on_each_pair's_order": {"agree": 3, "disagree": 0}}, "RPBE against rev-vdW-DF2": {"on_each_member's_sign": {"agree": 3, "disagree": 0}, "on_each_pair's_order": {"agree": 3, "disagree": 0}, "mean_difference": 0.107, "mean_absolute_difference_as_percent_of_the_mean_size": 2.9, "mean_absolute_difference_in_changes_between_members_as_percent_of_their_mean_size": 36.7}, "BEEF-vdW against rev-vdW-DF2": {"on_each_member's_sign": {"agree": 3, "disagree": 0}, "on_each_pair's_order": {"agree": 3, "disagree": 0}, "mean_difference": 0.0133, "mean_absolute_difference_as_percent_of_the_mean_size": 2.2, "mean_absolute_difference_in_changes_between_members_as_percent_of_their_mean_size": 33.3}, "r²SCAN+rVV10 against rev-vdW-DF2": {"on_each_member's_sign": {"agree": 3, "disagree": 0}, "on_each_pair's_order": {"agree": 3, "disagree": 0}, "mean_difference": 0.08, "mean_absolute_difference_as_percent_of_the_mean_size": 1.9, "mean_absolute_difference_in_changes_between_members_as_percent_of_their_mean_size": 25.6}}}, {"quantity": "the deep state's energy over that on the face, in eV", "methods_and_checks": ["Plane-wave PAW DFT in VASP 6.6.1, with its usual datasets at 450 eV. rev-vdW-DF2 made the structures, from the proposals of the learned potential PET-MAD. RPBE, BEEF-vdW and r²SCAN+rVV10 are single points on those, with all lengths scaled to each one's own lattice. The face is an ideal one, in a small cell with no other defect, and energies are electronic unless they say otherwise. The shallow zone is the first 2 to 3 Å under the face, and the deep one the next as many. The values are for one atom going under, while any others stay on the face. Our check against measurements, mostly quoted ones, had only lone atoms in pure metals, with no halogen and only two on a lattice site. It added the interstitials' zero-point energies. For the deepest H's energy against the enthalpy of solution in the bulk, in 14 cases (H), rev-vdW-DF2 was off by a mean 0.11 eV (24% of their mean size), and by 21% in the changes between them, which met our mark. The first figure is 42% in RPBE, 52% in BEEF-vdW and 23% in r²SCAN+rVV10. For the face's state against the deepest, beside the enthalpy of segregation, in 15 cases (C, S, Si and H), rev-vdW-DF2 was off by a mean 0.29 eV (23% of their mean size), and by 56% in the changes between them, which missed our mark. The first figure is 25% in RPBE, 25% in BEEF-vdW and 30% in r²SCAN+rVV10. Those on a lattice site were off by 0.70 eV (50%) and 0.75 eV (79%), against measurements that we had marked beforehand as weak. For the barriers against measured ones, most of which are of diffusion in the bulk and were set beside the inner hop's, in 15 cases (C, H, N and O), rev-vdW-DF2 was off by a mean 0.24 eV (18% of their mean size), and by 34% in the changes between them, which missed our mark. The first figure is 17% in RPBE, 19% in BEEF-vdW and 19% in r²SCAN+rVV10."], "members": [{"member": "1.3 on each nm²", "rev-vdW-DF2": 5.73, "RPBE": 6.01, "BEEF-vdW": 5.89, "r²SCAN+rVV10": 5.91}, {"member": "5.0 on each nm²", "rev-vdW-DF2": 5.49, "RPBE": 5.65, "BEEF-vdW": 5.58, "r²SCAN+rVV10": 5.63}, {"member": "10.1 on each nm²", "note": "The top before the shallow state isn't on PET-MAD's lowest route, which gave none in DFT, so it may be too high. DFT found no saddle between the proposed route's minima. The top before the shallow state may be too high, as another route couldn't be settled in DFT. Its proposed saddle didn't converge.", "rev-vdW-DF2": 5.53, "RPBE": 5.58, "BEEF-vdW": 5.57, "r²SCAN+rVV10": 5.62}], "agreement": {"margin": 0.05, "all methods": {"on_each_member's_sign": {"agree": 3, "disagree": 0}, "on_each_pair's_order": {"agree": 2, "disagree": 0, "too_close_to_tell": 1}}, "RPBE against rev-vdW-DF2": {"on_each_member's_sign": {"agree": 3, "disagree": 0}, "on_each_pair's_order": {"agree": 2, "disagree": 0, "too_close_to_tell": 1}, "mean_difference": 0.163, "mean_absolute_difference_as_percent_of_the_mean_size": 2.9, "mean_absolute_difference_in_changes_between_members_as_percent_of_their_mean_size": 95.8}, "BEEF-vdW against rev-vdW-DF2": {"on_each_member's_sign": {"agree": 3, "disagree": 0}, "on_each_pair's_order": {"agree": 2, "disagree": 0, "too_close_to_tell": 1}, "mean_difference": 0.0967, "mean_absolute_difference_as_percent_of_the_mean_size": 1.7, "mean_absolute_difference_in_changes_between_members_as_percent_of_their_mean_size": 50.0}, "r²SCAN+rVV10 against rev-vdW-DF2": {"on_each_member's_sign": {"agree": 3, "disagree": 0}, "on_each_pair's_order": {"agree": 2, "disagree": 0, "too_close_to_tell": 1}, "mean_difference": 0.137, "mean_absolute_difference_as_percent_of_the_mean_size": 2.4, "mean_absolute_difference_in_changes_between_members_as_percent_of_their_mean_size": 37.5}}}, {"quantity": "the barrier from the face to the shallow state, in eV", "methods_and_checks": ["Plane-wave PAW DFT in VASP 6.6.1, with its usual datasets at 450 eV. rev-vdW-DF2 made the structures, from the proposals of the learned potential PET-MAD. RPBE, BEEF-vdW and r²SCAN+rVV10 are single points on those, with all lengths scaled to each one's own lattice. The face is an ideal one, in a small cell with no other defect, and energies are electronic unless they say otherwise. The shallow zone is the first 2 to 3 Å under the face, and the deep one the next as many. The values are for one atom going under, while any others stay on the face. Our check against measurements, mostly quoted ones, had only lone atoms in pure metals, with no halogen and only two on a lattice site. It added the interstitials' zero-point energies. For the deepest H's energy against the enthalpy of solution in the bulk, in 14 cases (H), rev-vdW-DF2 was off by a mean 0.11 eV (24% of their mean size), and by 21% in the changes between them, which met our mark. The first figure is 42% in RPBE, 52% in BEEF-vdW and 23% in r²SCAN+rVV10. For the face's state against the deepest, beside the enthalpy of segregation, in 15 cases (C, S, Si and H), rev-vdW-DF2 was off by a mean 0.29 eV (23% of their mean size), and by 56% in the changes between them, which missed our mark. The first figure is 25% in RPBE, 25% in BEEF-vdW and 30% in r²SCAN+rVV10. Those on a lattice site were off by 0.70 eV (50%) and 0.75 eV (79%), against measurements that we had marked beforehand as weak. For the barriers against measured ones, most of which are of diffusion in the bulk and were set beside the inner hop's, in 15 cases (C, H, N and O), rev-vdW-DF2 was off by a mean 0.24 eV (18% of their mean size), and by 34% in the changes between them, which missed our mark. The first figure is 17% in RPBE, 19% in BEEF-vdW and 19% in r²SCAN+rVV10."], "members": [{"member": "1.3 on each nm²", "rev-vdW-DF2": 5.56, "RPBE": 5.79, "BEEF-vdW": 5.69, "r²SCAN+rVV10": 5.75}, {"member": "10.1 on each nm²", "note": "The top before the shallow state isn't on PET-MAD's lowest route, which gave none in DFT, so it may be too high. DFT found no saddle between the proposed route's minima. The top before the shallow state may be too high, as another route couldn't be settled in DFT. Its proposed saddle didn't converge.", "rev-vdW-DF2": 4.36, "RPBE": 4.31, "BEEF-vdW": 4.24, "r²SCAN+rVV10": 4.42}], "agreement": {"margin": 0.05, "all methods": {"on_each_member's_sign": {"agree": 2, "disagree": 0}, "on_each_pair's_order": {"agree": 1, "disagree": 0}}, "RPBE against rev-vdW-DF2": {"on_each_member's_sign": {"agree": 2, "disagree": 0}, "on_each_pair's_order": {"agree": 1, "disagree": 0}, "mean_difference": 0.09, "mean_absolute_difference_as_percent_of_the_mean_size": 2.8, "mean_absolute_difference_in_changes_between_members_as_percent_of_their_mean_size": 23.3}, "BEEF-vdW against rev-vdW-DF2": {"on_each_member's_sign": {"agree": 2, "disagree": 0}, "on_each_pair's_order": {"agree": 1, "disagree": 0}, "mean_difference": 0.005, "mean_absolute_difference_as_percent_of_the_mean_size": 2.5, "mean_absolute_difference_in_changes_between_members_as_percent_of_their_mean_size": 20.8}, "r²SCAN+rVV10 against rev-vdW-DF2": {"on_each_member's_sign": {"agree": 2, "disagree": 0}, "on_each_pair's_order": {"agree": 1, "disagree": 0}, "mean_difference": 0.125, "mean_absolute_difference_as_percent_of_the_mean_size": 2.5, "mean_absolute_difference_in_changes_between_members_as_percent_of_their_mean_size": 10.8}}}]}